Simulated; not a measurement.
{"formula": "Ba2CaP2", "space_group": "P2_1/c", "property": "spin–orbit splittings at the band edges", "method": {"name": "r²SCAN with spin–orbit coupling", "program": "dft", "known_error": "In our tests on 11 semiconductors with no atom heavier than tellurium, r²SCAN's split-off energies were typically 5% under the measured ones (in Carrier and Wei, arXiv:cond-mat/0403409), while its gaps are usually too narrow, and its spin splittings have had only one test against measurement (Sakano et al., arXiv:1205.3005)."}, "notes": ["The bands, and so the gap, were made self-consistent with spin–orbit coupling, with no atom moved.", "The crystal has an inversion, which with time reversal keeps every level twofold, so no band's spins are split.", "Coordinates of k are in the reciprocal axes of the conventional cell.", "The remaining notes are on the crystal's structure and ground state.", "The gap in r²SCAN+rVV10 is typically 20 to 30% too narrow, by our tests."], "values": {"r²SCAN_gap_without_the_coupling_eV": 1.8, "r²SCAN_gap_with_the_coupling_eV": 1.8, "valence_top_at": "Γ", "conduction_bottom_at": "near k = (0, 0.13, 0)", "valence_spin_splitting_meV": 0, "valence_spin_splitting_coefficient_α_eV_Å": 0, "conduction_spin_splitting_meV": 0, "conduction_spin_splitting_coefficient_α_eV_Å": 0}, "structure": {"cell": {"a": 9.844, "b": 8.286, "c": 8.182, "beta": 97.67}, "sites": [["Ba", "4e", 0.0726, 0.2264, 0.0342], ["Ba", "4e", 0.3221, 0.6577, 0.943], ["Ca", "4e", 0.3758, 0.0934, 0.8509], ["P", "4e", 0.127, 0.5631, 0.2392], ["P", "4e", 0.4063, 0.1124, 0.1996]], "relaxed_in": "r²SCAN+rVV10", "starting_structure": "a calculated one from the Alexandria database"}, "ground_state": {"method": "r²SCAN+rVV10", "program": "dft", "energy_above_hull_meV_per_atom": 0, "magnetic_order": "none"}, "notes_on_the_results": {"notes": ["Without the coupling, neither edge is a threefold level that lies clear of the other bands, so no split-off energy is given."]}, "run_times": {"this_property": ["r²SCAN single point (20 atoms, 18 k-points): 13 s on 4 vCPUs (AMD EPYC).", "r²SCAN single point (20 atoms, 60 k-points): 13 s on 16 vCPUs (AMD EPYC).", "r²SCAN single point with band energies (20 atoms, 18 k-points, bands at 44 k-points): 14 s on 16 vCPUs (AMD EPYC).", "r²SCAN single point with band energies, 2 runs (20 atoms, 18 k-points): 17 s (bands at 5 k-points) and 23 s (bands at 9 k-points) on 4 vCPUs (AMD EPYC).", "r²SCAN+SOC single point with band energies (20 atoms, 18 k-points, with a search for the band edges over many further k-points): 36 s on 16 vCPUs (AMD EPYC).", "Together these used 20 vCPU-minutes."]}}